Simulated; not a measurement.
{"film": "amorphous In–Ga–Zn oxide (In:Ga:Zn = 1:2:1)", "defect": "a proton", "series": "Protons in whole cells of amorphous In–Ga–Zn oxides, from film to film", "method": "Plane-wave PAW DFT in our DFT code, at the one k-point (¼, ¼, ¼) and at the film's own fixed lattice. r²SCAN found the structures, with the middle of a smooth cutoff at 330 eV in the searches and then at 540 eV. HSE06, DD-PBE0 and HISS are single points at those structures, at 510 eV. DD-PBE0 has 1/ε∞ = 0.287 of exact exchange, by the film's calculated ε∞, and HISS is a double range-separated hybrid. An even number of electrons was relaxed without spin, and then tested for a lower magnetic state in r²SCAN, but not in the hybrids. \"HSE06, relaxed\" has each structure converged again in HSE06. The search alone was at the k-point (½, ½, ½). A site is named by the metals about its O in the perfect film. The proton was relaxed from three starts on every O, and from more on the lower ones, with no anneal of the film. The hydride was relaxed in holes throughout the cell, and again about the lowest. A minimum or a hop wasn't kept if its atoms that move over 0.5 Å are 20 or more, and form a chain across the cell, and so join their own images. A glass can relax for good when it's disturbed. So at low or limiting minima the defect was undone and the film relaxed, and any gain of over 0.05 eV was added back there, and at each minimum that is nearer to that film than to the first. That test can miss a gain, so a low site may still owe some of its depth to one. It can also find a gain that a form hadn't taken, which puts that form too high. At −1, H was also searched throughout the cell as a hydroxyl beside two electrons that metals trap, mostly by drawing two metals together as the O between them made way. That search was at (¼, ¼, ¼), and passed over any form whose undoing left the glass itself lower. Each such form has its own correction for images. It had no hops, so how fast it arises is unknown. The table's energies are r²SCAN single points at 540 eV on the search's structures. An O's lowest minimum may also be one that the search for hops came upon, and the low sites were searched hardest. The cell's lowest were relaxed again at 540 eV. A linear fit of ours, of the hybrids' energies to interatomic distances, then picked any further minima of charge +1 that a hybrid might put under the lowest, and up to three of those were converged too. One was passed over if it lay in another relaxed film, or if its own or a neighbour's undoing showed a gain in r²SCAN, or by that fit one of over half its depth in a hybrid. No value is the fit's. A formation energy has the Fermi level at the same method's conduction edge, with the atoms at rest, counts O from ½O₂ and H from ½H₂, and has Kumagai and Oba's correction for a charge's images, as the mean over the cell's converged structures at that charge. The level is the Fermi level at which the lowest forms that were found at the two charges tie, wherever they lie in the cell. It's counted from that edge, so one in the gap is negative. Lengths, charges and harmonic wavenumbers are r²SCAN's. In, Ga and Zn count as bonded to O within 2.65, 2.35 and 2.5 Å, and to H within 2.45, 2.2 and 2.25. A bond to O is broken or made if it passes that by 0.15 Å on both sides.", "film's_making": "The film is modelled by 8 cubic, periodic and stoichiometric cells of 171 atoms, with no surface and no hydrogen of their own. A learned potential cooled each from a melt, at 10 K/ps from 1,900 to 700 K, at no pressure. r²SCAN relaxed the cells to zero pressure, though a cube keeps a shear stress of about 1 GPa, and aged them: it put a vacancy (neutral, and +2) or a proton at each O, or a hydride beside each metal atom, relaxed, undid that and relaxed again, and kept any form that was over 0.04 eV lower with no O–O or metal–metal bond. A wider search can still find lower ones. A sputtered or ALD film isn't made so, and its structure may differ.", "known_errors": "In six cells of different compositions, r²SCAN's search for the proton went on with more starts at every O and about 70% more hops, which lowered the lowest site in one, by 0.06 eV. An anneal by a learned potential, of 32 ps at up to 900 K, then led to a deeper site in two, by 0.12 and 0.18 eV (9 and 15% of the long-range barrier), or in all six, by up to 0.5, if changes that span the cell count. None of those cells was of lowered density. Some of a site's depth in a hybrid may be a gain of the film's that r²SCAN lacks. The remaining tests were of defects at single sites in such films. Forms in five compositions were relaxed again in cells eight times as large, in r²SCAN at the lower cutoff and with no new search. Some bare vacancies then gave their electrons to the band, and fell by 0.4 to 1.5 eV (30% of r²SCAN's gap or more), so the small cell can hold forms that a film wouldn't. They were all three neutral ones whose filled level lay within 0.3 eV of the conduction edge, three of 13 from there to 0.7, and seven of nine at +1 within 0.6, but none of 13 deeper forms. With electrons kept at the defect, 39 levels moved by 0.05 eV (root mean square; 4% of that gap), and 81 formation energies by 0.06, but 20 others, in which more than five atoms move over 0.5 Å, by 0.18 (15%). At the same structures, 16 r²SCAN levels differed in VASP by 0.04 eV, and 40 formation energies by 0.07 (root mean squares; 3 and 5% of the gap). From each method's conduction edge, 29 levels lay on average 0.57 eV higher in r²SCAN than in the RPA with G₀W₀'s edge, and 0.40 higher in HSE06 (19 and 14% of G₀W₀'s gap). DD-PBE0's and HISS's differed from the RPA's by 2 and 5% of it (root mean squares), though their gaps are 17% wider. Those tests were made before the hydroxyl was searched at −1. With about twice the starts its energy stayed within 0.05 eV at 17 of 24 sites, fell at six, by up to 0.3 eV (about 25% of r²SCAN's gap), and rose at one, by 0.4. A site then also starts from the whole cell's other minima, which lowered about one in eight, by a median of 0.3 eV and up to 1.2. Others may be missed by as much. In cells eight times as large, 20 forms with two electrons trapped beside one H were relaxed again too. Five of the nine whose filled level lay over r²SCAN's conduction edge or within 0.3 eV of it gave them to the band, but none of 11 deeper ones. With their electrons kept, their levels moved by 0.05 eV (root mean square; 3% of r²SCAN's gap). With the hydroxyl, 13 r²SCAN levels differed in VASP by 0.02 eV (2% of the gap), and 11 lay on average 0.57 eV over the RPA's, HSE06's 0.36 over, DD-PBE0's 0.04 under and HISS's 0.06 over (19, 12, 1 and 2% of G₀W₀'s gap). The correction for images puts its whole charge at the H, which by a model of two point charges lowers its level by about 0.02 eV.", "lab_check": "We found no measured thermodynamic level or formation energy of this defect in an amorphous film, so those and their trends with composition are unchecked. r²SCAN and HSE06 make H a shallow donor in crystalline ZnO, In₂O₃ and β-Ga₂O₃, as H or muonium is observed to be, while DD-PBE0 and HISS put its (+1/−1) level 0.3 eV under β-Ga₂O₃'s conduction edge. In dense amorphous InGaZnO₄ each method makes the lowest H⁺ stabler than the lowest H⁻ up to the conduction edge, in all eight cells, and in HSE06 no neutral atom was stable at any of 58 sites, as measured carriers and muons imply. A hydroxyl beside two trapped electrons, which was searched after that check, is stabler than the cell's lowest H⁺ at the edge in one of them in DD-PBE0 and HISS, and in none in r²SCAN or HSE06. With no bar set, H⁻'s filled level there (at the 50 or so sites where it stood out from the valence band) was on average 27% shallower in HSE06 than a measured state that grows with H but may be OH's, and 3 to 6% deeper in HISS and DD-PBE0. Five of hydrogen's harmonic wavenumbers in crystalline ZnO and In₂O₃ were 5.3% from measured ones in r²SCAN (root mean square, with the stretches' anharmonicity taken out), which just misses our bar of 5%. HSE06's gap of amorphous InGaZnO₄ is 21% under measured ones, and DD-PBE0's and HISS's are 8 to 9% over.", "cell": {"name": "cell 1", "atoms": "In18 Ga36 Zn18 O99", "side_Å": 12.86, "film's_density_g/cm³": 5.66, "defects_per_cm³": "5e+20"}, "table_in_r²SCAN": {"columns": "the O and its metals; and at its lowest minimum, H's distances to that O and to the next in Å, the furthest move of an atom of the film in Å, and the energy. Energies are in eV, over the table's lowest.", "rows": ["72 Ga2Zn 0.982 1.98 0.4 0.18", "73 In2Ga2 0.975 2.09 0.7 0.80", "74 InGaZn 0.972 2.81 0.4 0.65", "75 InGa2 0.986 2.01 0.9 0.96", "76 In2Ga 0.967 2.41 0.2 0.64", "77 In2Ga 0.978 2.02 0.8 0.86", "78 GaZn3 0.990 1.79 1.1 0.68", "79 InGa2 1.062 1.41 0.8 1.34", "80 Ga4 0.981 1.91 0.2 1.80", "81 InGa2 0.987 1.99 0.3 0.73", "82 InGa2 0.979 1.99 0.3 0.96", "83 In3Ga 1.075 1.37 0.8 1.07", "84 In2GaZn 0.969 2.07 0.4 1.16", "85 InGaZn 0.970 2.23 0.2 0.88", "86 Ga2Zn 0.981 2.00 1.2 0.92", "87 InGaZn 0.978 2.29 0.2 0.42", "88 InGa2Zn 0.987 1.81 0.6 1.19", "89 Ga2Zn 0.981 1.87 0.6 0.69", "90 InZn3 1.001 1.76 0.7 0.60", "91 InGa2 0.987 1.89 0.5 1.18", "92 In4 1.005 1.72 0.6 1.28", "94 InGaZn 0.982 1.89 0.2 0.69", "95 InGa2Zn 0.978 1.95 1.4 0.52", "96 Ga3 0.981 2.10 0.4 0.88", "97 Ga2Zn 0.970 2.02 1.0 0.56", "98 In3Zn 0.996 1.63 0.7 0.95", "99 Ga2Zn 0.986 2.05 0.4 1.32", "100 GaZn2 0.976 2.20 0.3 0.75", "101 In2Ga2 0.980 2.17 0.4 1.60", "102 In3 0.971 2.15 0.3 0.77", "103 In2Ga 1.023 1.57 0.8 0.78", "104 In2Zn 0.973 2.14 0.2 0.51", "105 InGa2Zn 1.009 1.53 0.5 0.74", "106 In2Ga 1.004 1.67 0.8 0.64", "107 GaZn3 0.997 1.65 0.7 0.49", "108 In2GaZn 0.982 1.92 1.2 0.64", "109 In2Ga2 0.988 1.84 0.7 1.40", "110 In2Ga 0.973 2.01 0.2 0.90", "111 InGa2 0.978 2.03 0.4 1.08", "112 In2Zn2 0.995 1.89 1.4 1.08", "113 InGa2 1.006 1.83 0.4 0.79", "114 In2GaZn 0.969 2.53 0.9 1.25", "115 Ga3 0.992 1.79 0.7 1.58", "116 Ga3 1.031 1.59 0.5 1.22", "117 InGa2 1.002 1.85 0.3 0.74", "118 InGa2Zn 1.002 1.65 0.7 0.83", "119 InGaZn2 0.979 2.13 1.3 0.87", "120 InGa3 1.022 1.48 1.0 1.34", "121 InGa2 1.002 1.65 0.3 0.84", "122 Ga2Zn 0.997 1.70 0.5 1.02", "123 GaZn3 1.020 1.49 1.0 1.03", "124 InZn2 0.976 2.06 0.9 0.44", "125 Ga3Zn 1.014 1.54 1.0 0.75", "126 InGa2 0.984 2.21 0.2 0.86", "127 In2Ga 0.977 2.32 0.2 0.69", "128 Ga2Zn 1.011 1.56 0.7 1.34", "129 InGa2 0.982 1.97 0.4 1.15", "130 Ga3Zn 0.975 1.91 0.5 0.89", "131 InGa2Zn 1.009 1.60 0.6 1.18", "132 InGa2Zn 1.062 1.41 0.7 1.06", "133 InGaZn 1.028 1.56 1.0 0.79", "134 InGa2Zn 0.973 2.31 1.0 0.74", "135 In2Ga2 0.990 1.81 0.5 1.10", "136 Ga3 1.000 1.69 0.5 0.73", "137 Ga2Zn2 1.023 1.59 0.7 0.99", "138 Ga3 0.985 1.94 0.2 1.17", "139 Ga3 0.981 1.87 1.0 0.33", "140 Ga3 0.981 2.48 0.6 1.78", "141 InGaZn 0.972 2.40 0.7 0.76", "142 InGa2 0.989 1.73 1.1 0.77", "143 Ga3Zn 0.989 1.79 0.9 0.69", "144 InGaZn 0.997 1.82 0.5 0.46", "145 InGaZn2 0.985 1.93 1.0 1.08", "146 GaZn2 0.982 2.17 0.2 0.64", "147 Ga2Zn 1.011 1.54 1.3 1.07", "148 InGaZn2 0.995 1.76 0.6 0.77", "149 InGaZn 0.986 1.65 1.0 0.00", "150 InGaZn 0.969 2.36 0.7 0.53", "151 Ga2Zn2 0.987 1.73 1.0 0.77", "152 InGaZn2 0.976 2.04 0.5 1.41", "153 In2Ga 0.970 2.16 1.4 0.83", "154 InGa3 0.998 1.58 0.8 1.17", "155 Ga2Zn 0.973 2.47 0.3 1.35", "156 InGa2 0.982 2.43 0.4 1.48", "157 Ga3 1.006 1.62 1.0 0.74", "158 InGaZn2 0.995 1.79 1.6 0.81", "159 InGa2Zn 0.994 1.69 1.2 0.75", "160 Ga2Zn2 0.971 2.25 0.5 0.83", "161 Ga2Zn 0.972 2.69 0.4 0.99", "162 In3Ga 0.986 1.79 0.4 1.32", "163 InGa3 1.011 1.49 0.7 1.08", "164 InGaZn 1.054 1.46 1.3 0.93", "165 InGaZn2 0.990 1.67 0.7 0.85", "166 InGa2 0.972 2.42 0.3 1.25", "167 InGa2Zn 1.016 1.55 1.1 0.94", "168 In2Ga 1.064 1.48 0.3 1.63", "169 InGaZn2 1.024 1.58 0.7 0.89", "170 In3 0.975 2.36 0.3 0.54"], "mean_eV": 0.92, "standard_deviation_eV": 0.33, "mean_by_metals_eV": {"InGaZn": "0.61 at 10 sites", "GaZn3": "0.73 at 3 sites", "Ga3Zn": "0.78 at 3 sites", "Ga2Zn2": "0.86 at 3 sites", "In2Ga": "0.87 at 8 sites", "InGa2Zn": "0.88 at 9 sites", "Ga2Zn": "0.94 at 10 sites", "InGaZn2": "0.95 at 7 sites", "InGa2": "1.01 at 14 sites", "In2GaZn": "1.02 at 3 sites", "Ga3": "1.05 at 8 sites", "InGa3": "1.20 at 3 sites", "In2Ga2": "1.23 at 4 sites"}}, "O_on_which_no_minimum_was_kept": {"Ga2Zn": 1}, "cell's_gap_eV": {"r²SCAN": 1.49, "HSE06": 2.67, "DD-PBE0": 3.74, "HISS": 3.58, "HSE06, relaxed": 2.74}, "lowest_at_charge_+1": [{"site": "O 149 (InGaZn)", "its_metals_in_the_perfect_film_(and_how_many_O_each_has)": "Ga at 1.86 Å (5 O), Zn at 1.88 Å (4 O), In at 2.15 Å (5 O)", "hydrogen_is": "a hydroxyl", "hydrogen": [{"nearest_O_Å": 0.985, "next_O_Å": 1.65, "between_those_O_Å": 2.62, "nearest_O's_metals": "Zn at 1.90 Å (4 O), Ga at 1.90 Å (5 O)", "Bader_charge_e": 0.63}], "H's_wavenumbers_cm⁻¹": [3252, 1148, 803], "film's_change": {"furthest_move": "In by 1.04 Å", "move_over_0.5_Å": "1 In and 3 O", "bonds_broken": "1 In–O, 1 Ga–O and 1 Zn–O", "bonds_made": "1 In–O, 1 Ga–O and 2 Zn–O"}, "atoms_within_3.5_Å_xyz": "H 0.00 0.00 0.00; O 0.51 0.60 0.59; O -0.90 -1.18 -0.72; Zn -2.06 -1.01 0.94; Zn 1.09 2.25 -0.17; Ga 0.54 0.21 2.45; O -0.68 -1.31 2.31; In 0.93 -2.38 -1.17; O 1.79 -2.21 0.81; O -2.94 0.77 1.17; Ga -2.24 -1.58 -1.88; O 1.19 2.34 -2.12; O -0.08 1.98 2.80; O -0.71 3.34 -0.44", "formation_energy_eV": {"r²SCAN": -1.04, "HSE06": -0.83, "DD-PBE0": -0.4, "HISS": -0.56, "HSE06, relaxed": -0.8}}, {"site": "O 149 (InGaZn)", "its_metals_in_the_perfect_film_(and_how_many_O_each_has)": "Ga at 1.86 Å (5 O), Zn at 1.88 Å (4 O), In at 2.15 Å (5 O)", "hydrogen_is": "a hydroxyl", "hydrogen": [{"nearest_O_Å": 0.985, "next_O_Å": 1.65, "between_those_O_Å": 2.62, "nearest_O's_metals": "Zn at 1.90 Å (4 O), Ga at 1.90 Å (5 O)", "Bader_charge_e": 0.63}], "H's_wavenumbers_cm⁻¹": [3253, 1144, 819], "film's_change": {"furthest_move": "In by 0.98 Å", "move_over_0.5_Å": "1 In", "bonds_broken": "1 In–O and 1 Zn–O", "bonds_made": "1 In–O"}, "atoms_within_3.5_Å_xyz": "H 0.00 0.00 0.00; O 0.56 0.58 0.57; O -0.90 -1.19 -0.69; Zn -2.04 -1.01 0.97; Zn 1.02 2.25 -0.18; Ga 0.56 0.21 2.44; O -0.66 -1.32 2.33; In 0.93 -2.37 -1.08; O 1.84 -2.21 0.93; O -2.92 0.77 1.18; Ga -2.25 -1.61 -1.84; O 1.14 2.29 -2.13; O -0.10 1.98 2.76; O -0.72 3.36 -0.42", "formation_energy_eV": {"r²SCAN": -0.91, "HSE06": -0.7, "DD-PBE0": -0.28, "HISS": -0.43, "HSE06, relaxed": -0.67}}, {"site": "O 149 (InGaZn)", "its_metals_in_the_perfect_film_(and_how_many_O_each_has)": "Ga at 1.86 Å (5 O), Zn at 1.88 Å (4 O), In at 2.15 Å (5 O)", "hydrogen_is": "a hydroxyl", "hydrogen": [{"nearest_O_Å": 0.984, "next_O_Å": 1.66, "between_those_O_Å": 2.63, "nearest_O's_metals": "Zn at 1.90 Å (4 O), Ga at 1.90 Å (5 O)", "Bader_charge_e": 0.63}], "H's_wavenumbers_cm⁻¹": [3279, 1142, 801], "film's_change": {"furthest_move": "In by 1.00 Å", "move_over_0.5_Å": "1 In and 1 O", "bonds_broken": "1 In–O and 1 Zn–O", "bonds_made": "1 In–O"}, "atoms_within_3.5_Å_xyz": "H 0.00 0.00 0.00; O 0.54 0.59 0.58; O -0.92 -1.17 -0.73; Zn -2.05 -0.99 0.94; Zn 1.01 2.25 -0.20; Ga 0.56 0.21 2.44; O -0.68 -1.31 2.30; In 0.91 -2.37 -1.14; O 1.82 -2.20 0.87; O -2.94 0.79 1.14; Ga -2.26 -1.59 -1.88; O 1.13 2.32 -2.16; O -0.10 1.98 2.77; O -0.75 3.36 -0.46", "formation_energy_eV": {"r²SCAN": -0.89, "HSE06": -0.68, "DD-PBE0": -0.25, "HISS": -0.37, "HSE06, relaxed": -0.67}, "notes": ["Converging it again in HSE06 moved an atom by 0.4 Å, to the same structure as another site, so the two count once in relaxed HSE06."]}], "lowest_H⁻_at_charge_−1,_from_166_starts": [{"hydrogen_is": "H on metal", "hydrogen": [{"nearest_O_Å": 2.567, "its_metals": "Ga at 1.60 Å (4 O)", "Bader_charge_e": -0.46}], "H's_wavenumbers_cm⁻¹": [1720, 868, 624], "film's_change": {"furthest_move": "O by 0.58 Å", "move_over_0.5_Å": "1 O", "bonds_made": "1 In–O"}, "atoms_within_3.5_Å_xyz": "H 0.00 0.00 0.00; Ga 1.07 1.16 -0.30; Ga -1.34 -0.79 1.87; O 2.20 0.48 1.23; O -0.17 1.82 -1.83; Ga 1.87 -1.31 1.35; O 0.28 -1.69 2.11; O -1.35 1.04 2.20; Ga -0.63 0.19 -2.71; O -2.41 -1.32 0.52; O 2.18 0.81 -1.76; O 2.05 -2.07 -0.32; O 0.27 -1.45 -2.70; O 1.11 2.84 0.44; O -2.32 -0.15 -2.24; Zn 0.57 -3.01 -1.37", "formation_energy_eV": {"r²SCAN": 0.59, "HSE06": 0.44, "DD-PBE0": -0.03, "HISS": 0.04, "HSE06, relaxed": 0.4}}, {"hydrogen_is": "H on metal", "hydrogen": [{"nearest_O_Å": 2.619, "its_metals": "Zn at 1.65 Å (3 O), Zn at 1.68 Å (4 O)", "Bader_charge_e": -0.43}], "H's_wavenumbers_cm⁻¹": [1552, 1228, 614], "film's_change": {"furthest_move": "O by 0.84 Å", "move_over_0.5_Å": "1 O and 1 Zn", "bonds_broken": "2 Zn–O"}, "atoms_within_3.5_Å_xyz": "H 0.00 0.00 0.00; Zn -0.86 -0.26 1.39; Zn -0.50 1.47 -0.63; O 0.41 -1.46 2.13; O -1.70 0.35 -2.01; O 2.61 -0.44 -0.17; Ga 2.03 -1.08 1.47; O 0.81 2.58 0.61; O -2.55 -1.14 0.84; O -2.32 1.94 0.02; Zn -1.04 -1.40 -2.56; Zn -3.04 0.23 -0.61; O 0.70 -2.16 -2.13; O 0.72 2.32 -1.95; O -1.02 1.25 2.67; Ga 2.30 -1.30 -1.85", "formation_energy_eV": {"r²SCAN": 0.82, "HSE06": 0.68, "DD-PBE0": 0.22, "HISS": 0.22, "HSE06, relaxed": 0.63}}], "level_(+1/−1)_with_H⁻_alone_at_−1,_from_the_conduction_edge_eV": {"r²SCAN": 0.81, "HSE06": 0.63, "DD-PBE0": 0.19, "HISS": 0.3, "HSE06, relaxed": 0.6}, "methods_agree_on_its_sign": true, "lowest_hydroxyls_beside_two_trapped_electrons_at_charge_−1,_from_390_starts": [{"hydrogen_is": "a hydroxyl", "hydrogen": [{"nearest_O_Å": 0.983, "next_O_Å": 1.72, "between_those_O_Å": 2.65, "nearest_O's_metals": "Ga at 1.88 Å (5 O), In at 2.31 Å (6 O)", "Bader_charge_e": 0.61}], "trapped_electrons": {"of_the_highest_filled_level": "In with 2 O has 36% (and gains 1.05 e)"}, "H's_wavenumbers_cm⁻¹": [3317, 1093, 829], "film's_change": {"furthest_move": "In by 2.13 Å", "move_over_0.5_Å": "1 In, 4 O and 1 Ga", "bonds_broken": "3 In–O and 2 Ga–O", "bonds_made": "1 In–O, 2 Ga–O and 1 Zn–O"}, "atoms_within_3.5_Å_xyz": "H 0.00 0.00 0.00; O 0.79 0.28 -0.51; O -1.48 0.17 0.85; Ga -1.25 2.03 0.71; Ga 1.67 -1.01 -1.56; O -1.58 0.03 -2.20; In 0.03 1.52 -2.30; O 1.16 0.22 2.76; O -1.11 2.64 -1.03; In -0.82 -0.46 2.99; In -3.06 0.03 -0.74; In -1.47 -2.61 1.01; O 0.03 2.67 1.77; O 0.21 -2.32 2.33; O 1.15 -0.04 -3.15; O 2.48 -2.38 -0.61", "formation_energy_eV": {"r²SCAN": 0.51, "HSE06": 0.26, "DD-PBE0": -0.14, "HISS": 0.13, "HSE06, relaxed": 0.22}, "notes": ["The film doesn't go back once this form is undone, but in r²SCAN stays 0.49 eV over where it began, which could hide a gain of its own."]}, {"hydrogen_is": "a hydroxyl", "hydrogen": [{"nearest_O_Å": 0.972, "next_O_Å": 2.06, "between_those_O_Å": 2.93, "nearest_O's_metals": "Ga at 1.94 Å (4 O), Ga at 2.14 Å (5 O)", "Bader_charge_e": 0.58}], "trapped_electrons": {"of_the_highest_filled_level": "Ga with 4 O has 20% (and gains 0.52 e), In with 4 O has 20% (and gains 0.57 e)", "closest_of_those_metals": "Ga–In at 2.69 Å, against 3.16 in the perfect film"}, "H's_wavenumbers_cm⁻¹": [3585, 1039, 738], "film's_change": {"furthest_move": "O by 3.60 Å", "move_over_0.5_Å": "2 O", "bonds_broken": "2 In–O", "bonds_made": "1 In–O and 1 Ga–O"}, "atoms_within_3.5_Å_xyz": "H 0.00 0.00 0.00; O 0.85 -0.19 0.43; O -1.19 -0.13 -1.68; O -1.41 -1.44 0.97; Ga -0.19 -0.82 2.18; Ga 0.47 0.19 -2.31; Ga 2.04 1.32 0.23; O 0.87 1.86 -1.39; In -1.59 -2.12 -1.03; O -0.32 0.95 2.66; O 1.34 -1.46 -2.34; Zn -2.72 0.98 -1.80; O 1.40 -1.75 2.59", "formation_energy_eV": {"r²SCAN": 0.58, "HSE06": 0.34, "DD-PBE0": -0.09, "HISS": 0.12, "HSE06, relaxed": 0.31}, "notes": ["The film doesn't go back once this form is undone, but in r²SCAN stays 1.75 eV over where it began, which could hide a gain of its own."]}, {"hydrogen_is": "a hydroxyl", "hydrogen": [{"nearest_O_Å": 0.968, "next_O_Å": 2.45, "between_those_O_Å": 3.23, "nearest_O's_metals": "Ga at 2.00 Å (5 O), In at 2.20 Å (3 O), In at 2.49 Å (6 O)", "Bader_charge_e": 0.57}], "trapped_electrons": {"of_the_highest_filled_level": "In with 3 O has 23% (and gains 0.75 e), Ga with 4 O has 13% (and gains 0.39 e)", "closest_of_those_metals": "In–Ga at 2.68 Å, against 3.38 in the perfect film"}, "H's_wavenumbers_cm⁻¹": [3700, 817, 630], "film's_change": {"furthest_move": "O by 1.86 Å", "move_over_0.5_Å": "2 O, 1 In and 1 Zn", "bonds_broken": "1 In–O and 1 Zn–O", "bonds_made": "1 Ga–O and 2 Zn–O"}, "atoms_within_3.5_Å_xyz": "H 0.00 0.00 0.00; O -0.53 -0.12 -0.80; O -0.35 0.07 2.42; Ga 0.59 -1.19 -2.06; In -1.79 -1.85 -0.31; O 2.07 -0.17 -1.69; O 0.79 -2.53 -0.70; In 0.59 2.01 1.89; Zn 0.80 -1.59 2.28; O -2.94 -0.07 0.54; Ga 2.03 1.67 -1.44; O 2.13 2.10 0.41; O 2.54 -1.11 1.47; O -1.22 -2.37 1.68; O -1.41 2.51 1.47; Ga -2.67 1.77 0.44; In -1.43 1.34 -2.61; O 0.49 2.53 -2.07; O -0.21 -0.09 -3.41", "formation_energy_eV": {"r²SCAN": 0.61, "HSE06": 0.37, "DD-PBE0": -0.06, "HISS": 0.13, "HSE06, relaxed": 0.33}}], "that_level_with_the_lower_of_H⁻_and_a_hydroxyl_beside_two_trapped_electrons_eV": {"r²SCAN": 0.77, "HSE06": 0.55, "DD-PBE0": 0.13, "HISS": 0.3, "HSE06, relaxed": 0.51}, "methods_agree_on_that_one's_sign": true, "notes": ["The defect was undone at 80 minima of charge +1, and the film gained under 0.05 eV at each."], "run_times": ["rough r²SCAN relaxations of a search, in our DFT code, 58 runs (171 to 172 atoms): 52 to 632 s each on 8 vCPUs (AMD EPYC).", "r²SCAN single points at the search's sites, with the search for lower states, in our DFT code, 5 runs (172 atoms): 12 to 115 s each on one H200.", "r²SCAN single points at the search's sites, with the search for lower states, in our DFT code (172 atoms): 11 s on one H100.", "rough r²SCAN relaxations of a search, in our DFT code, 22 runs (172 atoms): 11 to 63 s each on one H200.", "r²SCAN relaxation and single point, in our DFT code, 7 runs (171 to 172 atoms): 14 to 18 s each on one H200.", "single points in HSE06, DD-PBE0, HISS, with the search for lower states, in our DFT code, 16 runs (171 to 172 atoms): 38 to 71 s each on one H200.", "HSE06 relaxation and single point, in our DFT code, 7 runs (171 to 172 atoms): 20 to 32 s each on one H200.", "single points in r²SCAN, HSE06, DD-PBE0, HISS, with the search for lower states, in our DFT code (171 atoms): 133 s on one H200.", "single points in HSE06, with the search for lower states, in our DFT code (171 atoms): 36 s on one H200.", "the whole cell's rough r²SCAN force constants, by finite differences, in our DFT code, 13 runs (172 atoms): 128 to 202 s each on one H200.", "r²SCAN saddle search and single point, in our DFT code, 9 runs (172 atoms): 14 to 18 s each on one H200.", "HSE06 saddle search and single point, in our DFT code, 9 runs (172 atoms): 29 to 41 s each on one H200.", "the molecule H₂ in each method, in our DFT code (2 atoms): 43 s on one H200.", "r²SCAN saddle search and single point, in our DFT code, 12 runs (172 atoms): 200 to 613 s each on 8 vCPUs (AMD EPYC, Intel Xeon).", "single points in HSE06, DD-PBE0, HISS, with the search for lower states, in our DFT code, 12 runs (172 atoms): 39 to 86 s each on one H100.", "HSE06 saddle search and single point, in our DFT code, 12 runs (172 atoms): 29 to 36 s each on one H100.", "the whole cell's rough r²SCAN force constants, by finite differences, in our DFT code, 12 runs (172 atoms): 145 to 182 s each on one H100.", "r²SCAN force constants by finite differences, in our DFT code, 6 runs (172 atoms): 10 to 18 s each on one H200.", "rough r²SCAN relaxations of a search, in our DFT code, 103 runs (171 to 172 atoms): 149 to 2,789 s each on 4 vCPUs (AMD EPYC, Intel Xeon).", "r²SCAN relaxation and single point, in our DFT code, 5 runs (171 to 172 atoms): 155 to 442 s each on 8 vCPUs (AMD EPYC, Intel Xeon).", "single points in HSE06, DD-PBE0, HISS, with the search for lower states, in our DFT code, 3 runs (172 atoms): 782 to 2,660 s each on 16 vCPUs (AMD EPYC, Intel Xeon).", "HSE06 relaxation and single point, in our DFT code, 3 runs (172 atoms): 531 to 1,277 s each on 16 vCPUs (AMD EPYC, Intel Xeon).", "r²SCAN force constants by finite differences, in our DFT code, 3 runs (172 atoms): 308 to 538 s each on 8 vCPUs (AMD EPYC, Intel Xeon)."]}